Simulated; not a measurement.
{"material": "amorphous SiO₂/largely crystalline HfO₂ with an oxide layer of 50% Al and 50% Tm", "family": "dipole layers between amorphous silica and largely crystalline hafnia", "design": {"dopant": "Tm", "codopant": "Al", "share": 50}, "added_cations_1e14_per_cm2": {"Al": 3.63, "Tm": 3.63}, "method": "Learned potentials made this structure. NEP89 quenched the two films, and PET-MAD relaxed them, and then, with every mass set to 25 u, melted the middle of the stack at 5000 K, held it at 3200 K for 4.5 ps, cooled it to 1400 K in 9 ps and then to 100 K, and relaxed it. r²SCAN in our DFT code at 500 eV (PAW, Γ point, dipole correction) then relaxed it for up to 12 steps, towards 0.12 eV/Å. Atoms tagged 0 stayed where the potentials put them, and those tagged 2 moved as one body. The undoped stacks' and crystalline oxides' values were calculated beforehand in our DFT code, with the same PAW files. A threshold shift is the vacuum step of a blank, which is the same stack with a layer of HfO₂, less this stack's. The learned potential is poor for open 4f shells, so it melted Lu in place of Tm, and only the DFT relaxation tells the two apart. There Tm is trivalent, with its 4f electrons held in the core, so their levels are left out of the gap.", "check_against_measurements": "This method missed its check: for six elements, differences between mean shifts were 0.32 V off, where 0.25 was allowed and predicting no change gives 0.44. That supports a large change's direction, and not its size. The other quantities are unchecked. Measured with Al alone, in other stacks: +40 mV for each 10¹⁴/cm² (Suarez-Segovia et al., IEEE Electron Device Letters), and +0.12 V for 0.56 nm of its oxide (Zheng et al., IEEE Transactions on Electron Devices, 2022). No measured shift was compared for Tm.", "limits": "There is no silicon channel, gate metal or fixed charge, and the layer was put at the interface by hand. The potentials have no explicit long-range electrostatics. PET-MAD's energies favour large dipoles more than r²SCAN's do, so it probably exaggerates differences between layers. The slab's free faces can set its gap. The melt's height is fixed by an assumed volume for each oxide, which the added thickness mostly repeats.", "note": "This is one small glass. Its step scatters from glass to glass by 0.6 to 1.2 V, depending on the layer, so only the mean of many is a prediction. A state's shares are as our DFT code divides it among the atoms, and another division would give other shares.", "caution": "Some of these results are doubtful; see the notes after them.", "zero_of_the_shifts": "The blank only adds HfO₂ to HfO₂, which should shift nothing, yet its vacuum step lies 0.26 ± 0.05 V from that of the stack with no layer, for an unknown cause. So the zero of these shifts is unsure by about that much, and those from the blank were mostly more negative than the measured ones. This layer's mean shift is negative from the blank and positive from the stack with no layer, so the calculation doesn't show which way it moves a threshold.", "threshold_shift_of_all_cells_V": {"mean": -0.088, "standard_error": 0.086, "cells": 127, "mean_from_the_stack_with_no_layer": 0.173}, "r2SCAN": {"vacuum_step_hafnia_less_silica_eV": -1.586, "slab_gap_eV": 4.284, "highest_filled_state_shares": {"O": 0.95, "Si": 0.03, "Hf": 0.0, "Al": 0.01, "Tm": 0.0}, "lowest_empty_state_shares": {"O": 0.4, "Si": 0.0, "Hf": 0.6, "Al": 0.0, "Tm": 0.0}, "threshold_shift_V": -0.243, "largest_force_left_eV_per_angstrom": 0.082, "dopants": {"Al": {"effective_coordination_number": 4.17, "oxygen_bond_angstrom": 1.798, "share_of_its_oxygens_on_Si": 0.29, "share_of_its_oxygens_on_Hf": 0.76}, "Tm": {"effective_coordination_number": 5.97, "oxygen_bond_angstrom": 2.239, "share_of_its_oxygens_on_Si": 0.13, "share_of_its_oxygens_on_Hf": 0.91}}, "Si_O_Si_bridges": 43, "oxygens_on_one_Si": 10, "O_O_bonds": 0}, "structure_from_the_learned_potentials": {"cell_angstrom": [10.5, 10.5, 29.0], "elements": "O O Si O O Si O O O O Si Si O Si O O Si Si Si O Si O O O Si Si O O O O Si Si O O O O Si O O O O O Si O Si Si O Si O O O O Si O O O O O O O O Si O Si Si Si O O Si O O O O O Hf O O O O O O Hf Hf Hf Hf O Hf Hf O O O O O O O Hf O Hf O O O O O O Hf O Hf Hf O O Hf O Hf O O O O O Hf Hf Hf O O Hf O O O Hf O O O Hf Hf O O Hf O O O O Hf Hf O O Al O O O O Al Al Tm Tm O O Tm O Al Tm O O O O O", "tags": "10011100110111100111001010010100011010000001010000110001011001111111010121122121211112211111222221211221122211222122111111112222111221221211222211111111111111111111", "positions_angstrom": [[0.085, 4.811, 11.39], [4.109, 6.675, 7.552], [1.584, 4.051, 8.075], [1.003, 7.478, 18.672], [7.214, 5.475, 11.332], [1.298, 3.752, 11.101], [2.352, 7.379, 5.798], [8.678, 5.124, 7.692], [4.975, 0.709, 10.564], [8.26, 3.754, 9.64], [1.629, 8.667, 6.519], [0.013, 5.598, 12.759], [5.427, 5.274, 13.234], [1.565, 9.006, 9.729], [3.304, 4.746, 14.44], [1.655, 8.47, 8.145], [7.398, 9.168, 8.608], [4.332, 6.034, 14.049], [9.182, 9.702, 10.902], [3.379, 2.341, 10.169], [3.836, 0.393, 6.377], [2.869, 3.189, 7.607], [1.128, 6.708, 12.852], [0.127, 3.354, 7.911], [2.242, 7.85, 12.638], [7.943, 5.652, 6.328], [7.91, 9.407, 5.508], [10.495, 9.185, 10.106], [6.96, 10.434, 7.688], [2.354, 10.413, 9.81], [5.672, 6.67, 7.971], [6.789, 10.482, 6.067], [5.194, 10.15, 5.826], [9.237, 0.75, 11.24], [1.784, 8.849, 13.828], [5.534, 3.272, 6.733], [8.654, 7.87, 13.444], [0.074, 8.82, 6.031], [6.182, 8.06, 8.667], [6.534, 6.389, 6.64], [7.602, 4.289, 5.455], [2.514, 9.981, 6.125], [3.943, 3.288, 6.377], [8.949, 8.909, 12.28], [9.007, 8.393, 6.234], [3.295, 3.316, 13.441], [3.984, 0.674, 7.982], [2.973, 6.073, 6.546], [8.116, 2.613, 7.358], [3.692, 1.853, 5.623], [0.711, 2.28, 11.4], [1.755, 4.262, 9.659], [9.042, 3.619, 8.206], [3.614, 4.779, 5.723], [7.008, 1.477, 5.422], [3.659, 7.191, 13.116], [8.846, 6.849, 5.681], [2.221, 8.205, 11.033], [0.632, 9.417, 16.338], [8.65, 8.45, 7.832], [5.913, 5.393, 8.939], [3.645, 0.832, 9.547], [7.096, 7.538, 13.805], [9.924, 1.762, 12.277], [4.776, 2.298, 11.065], [6.851, 4.553, 10.089], [0.166, 3.198, 15.984], [5.879, 3.312, 10.547], [7.038, 2.917, 6.192], [7.824, 9.519, 10.081], [1.665, 5.462, 7.297], [4.495, 2.517, 12.679], [0.419, 6.076, 23.571], [3.959, 8.031, 18.026], [3.464, 0.966, 15.988], [8.059, 7.817, 21.562], [5.338, 0.821, 21.757], [4.01, 9.606, 19.975], [8.103, 2.565, 23.517], [3.595, 6.041, 19.77], [0.413, 2.576, 23.576], [2.759, 0.889, 19.338], [7.777, 7.873, 19.46], [7.772, 4.378, 19.403], [1.556, 4.554, 15.752], [0.412, 9.578, 23.578], [6.811, 4.316, 23.144], [10.475, 9.32, 18.268], [6.589, 6.273, 19.351], [0.284, 4.625, 14.03], [5.186, 2.009, 15.991], [8.208, 1.907, 15.491], [8.059, 4.314, 21.559], [8.103, 9.562, 23.523], [5.338, 4.321, 21.754], [1.561, 7.827, 23.148], [0.088, 0.824, 21.76], [2.696, 7.962, 19.51], [2.809, 7.832, 21.562], [4.338, 9.795, 15.364], [6.427, 4.291, 17.814], [8.059, 0.813, 21.564], [5.338, 7.824, 21.756], [6.225, 8.299, 17.268], [5.865, 8.55, 15.379], [0.086, 7.826, 21.762], [4.223, 2.572, 22.043], [6.809, 7.817, 23.147], [7.212, 10.079, 15.244], [8.996, 7.931, 17.846], [1.559, 0.826, 23.152], [8.108, 6.061, 23.517], [9.474, 2.571, 22.046], [6.868, 1.151, 17.703], [5.662, 2.57, 23.571], [2.854, 9.578, 23.522], [6.649, 9.594, 19.457], [4.339, 0.494, 17.948], [2.72, 4.17, 19.349], [7.968, 0.862, 19.4], [9.081, 3.408, 14.572], [10.253, 1.087, 13.721], [4.064, 2.581, 19.8], [5.422, 2.629, 18.152], [2.81, 4.324, 21.558], [2.86, 6.076, 23.512], [2.857, 2.579, 23.52], [9.476, 6.07, 22.045], [9.148, 6.095, 19.892], [9.222, 2.472, 19.881], [1.53, 2.537, 19.631], [9.472, 9.573, 22.049], [6.808, 0.816, 23.149], [9.197, 9.578, 19.927], [5.666, 6.07, 23.568], [4.226, 6.073, 22.04], [2.049, 1.342, 17.382], [0.088, 4.321, 21.76], [1.333, 4.612, 17.861], [9.09, 4.254, 17.948], [1.564, 4.324, 23.146], [4.222, 9.574, 22.047], [5.661, 9.569, 23.575], [2.809, 0.83, 21.565], [6.743, 1.14, 15.96], [9.553, 8.35, 14.69], [1.53, 9.813, 19.436], [9.514, 0.607, 17.79], [6.714, 2.57, 19.724], [0.806, 8.13, 15.134], [5.136, 9.394, 18.474], [10.143, 6.087, 17.891], [5.106, 6.094, 17.772], [9.086, 6.38, 12.908], [2.686, 2.394, 14.635], [9.445, 0.072, 15.359], [4.825, 6.679, 15.467], [7.126, 5.618, 13.08], [0.03, 2.593, 18.084], [2.441, 3.97, 12.237], [3.89, 4.146, 17.707], [8.92, 2.968, 12.655], [7.793, 4.805, 14.502], [0.966, 6.481, 15.875]]}, "structure_after_r2SCAN": {"cell_angstrom": [10.5, 10.5, 29.0], "elements": "O O Si O O Si O O O O Si Si O Si O O Si Si Si O Si O O O Si Si O O O O Si Si O O O O Si O O O O O Si O Si Si O Si O O O O Si O O O O O O O O Si O Si Si Si O O Si O O O O O Hf O O O O O O Hf Hf Hf Hf O Hf Hf O O O O O O O Hf O Hf O O O O O O Hf O Hf Hf O O Hf O Hf O O O O O Hf Hf Hf O O Hf O O O Hf O O O Hf Hf O O Hf O O O O Hf Hf O O Al O O O O Al Al Tm Tm O O Tm O Al Tm O O O O O", "tags": "10011100110111100111001010010100011010000001010000110001011001111111010121122121211112211111222221211221122211222122111111112222111221221211222211111111111111111111", "positions_angstrom": [[0.084, 5.008, 11.256], [4.109, 6.675, 7.552], [1.584, 4.051, 8.075], [0.713, 7.701, 18.407], [7.254, 5.568, 11.228], [1.294, 3.945, 11.034], [2.352, 7.379, 5.798], [8.678, 5.124, 7.692], [4.883, 0.737, 10.589], [8.266, 3.747, 9.633], [1.629, 8.667, 6.519], [0.015, 5.821, 12.614], [5.448, 5.413, 13.094], [1.541, 9.112, 9.672], [3.314, 4.924, 14.298], [1.655, 8.47, 8.145], [7.398, 9.168, 8.608], [4.335, 6.178, 13.878], [9.184, 9.864, 10.846], [3.4, 2.445, 10.08], [3.836, 0.393, 6.377], [2.869, 3.189, 7.607], [1.146, 6.915, 12.69], [0.127, 3.354, 7.911], [2.281, 8.03, 12.517], [7.943, 5.652, 6.328], [7.91, 9.407, 5.508], [10.481, 9.229, 10.115], [6.96, 10.434, 7.688], [2.228, 10.578, 9.716], [5.672, 6.67, 7.971], [6.789, 10.482, 6.067], [5.194, 10.15, 5.826], [9.278, 0.942, 10.996], [1.813, 9.032, 13.7], [5.534, 3.272, 6.733], [8.644, 8.06, 13.322], [0.074, 8.82, 6.031], [6.182, 8.06, 8.667], [6.534, 6.389, 6.64], [7.602, 4.289, 5.455], [2.514, 9.981, 6.125], [3.943, 3.288, 6.377], [8.929, 9.272, 12.327], [9.007, 8.393, 6.234], [3.258, 3.506, 13.328], [3.984, 0.674, 7.982], [2.973, 6.073, 6.546], [8.116, 2.613, 7.358], [3.692, 1.853, 5.623], [0.744, 2.464, 11.299], [1.809, 4.393, 9.607], [9.042, 3.619, 8.206], [3.614, 4.779, 5.723], [7.008, 1.477, 5.422], [3.694, 7.355, 12.962], [8.846, 6.849, 5.681], [2.314, 8.372, 10.922], [0.577, 9.651, 16.126], [8.65, 8.45, 7.832], [5.913, 5.393, 8.939], [3.595, 0.905, 9.523], [7.075, 7.714, 13.626], [9.924, 1.931, 12.099], [4.753, 2.353, 11.026], [6.867, 4.566, 10.063], [0.107, 3.394, 15.783], [5.917, 3.323, 10.564], [7.038, 2.917, 6.192], [7.816, 9.556, 10.078], [1.665, 5.462, 7.297], [4.425, 2.615, 12.624], [0.144, 6.338, 23.219], [3.672, 8.328, 17.66], [3.281, 1.097, 15.698], [7.784, 8.079, 21.211], [5.064, 1.084, 21.406], [3.766, 9.851, 19.634], [7.828, 2.828, 23.165], [3.368, 6.283, 19.399], [0.138, 2.838, 23.224], [2.535, 1.129, 19.006], [7.5, 8.136, 19.076], [7.489, 4.641, 19.05], [1.598, 4.69, 15.686], [0.137, 9.841, 23.226], [6.536, 4.579, 22.792], [10.246, 9.546, 17.989], [6.332, 6.514, 19.055], [0.272, 4.858, 13.882], [4.995, 2.186, 15.629], [8.08, 2.096, 15.139], [7.784, 4.577, 21.207], [7.828, 9.824, 23.171], [5.063, 4.584, 21.402], [1.286, 8.089, 22.797], [-0.187, 1.086, 21.408], [2.43, 8.209, 19.16], [2.534, 8.095, 21.21], [4.28, 9.967, 15.101], [6.068, 4.565, 17.5], [7.784, 1.076, 21.212], [5.063, 8.087, 21.404], [6.037, 8.495, 17.094], [5.796, 8.742, 15.158], [-0.189, 8.089, 21.41], [3.948, 2.835, 21.692], [6.534, 8.08, 22.795], [7.118, 10.254, 15.021], [8.755, 8.2, 17.489], [1.284, 1.089, 22.8], [7.833, 6.324, 23.166], [9.199, 2.833, 21.694], [6.666, 1.432, 17.343], [5.387, 2.832, 23.219], [2.579, 9.84, 23.17], [6.393, 9.891, 19.153], [4.152, 0.731, 17.624], [2.441, 4.403, 19.041], [7.713, 1.109, 19.053], [9.068, 3.634, 14.387], [10.262, 1.208, 13.509], [3.825, 2.865, 19.401], [5.178, 2.852, 17.764], [2.535, 4.587, 21.206], [2.584, 6.339, 23.161], [2.582, 2.842, 23.168], [9.201, 6.333, 21.693], [8.879, 6.344, 19.515], [8.943, 2.738, 19.556], [1.298, 2.754, 19.359], [9.197, 9.836, 21.697], [6.533, 1.079, 22.797], [8.933, 9.818, 19.591], [5.391, 6.333, 23.216], [3.951, 6.336, 21.688], [1.876, 1.578, 17.09], [-0.187, 4.584, 21.408], [0.984, 4.851, 17.725], [8.773, 4.482, 17.566], [1.289, 4.586, 22.795], [3.947, 9.836, 21.695], [5.386, 9.832, 23.223], [2.534, 1.093, 21.213], [6.594, 1.362, 15.601], [9.539, 8.429, 14.601], [1.3, 10.055, 19.135], [9.302, 0.831, 17.468], [6.442, 2.811, 19.351], [0.816, 8.304, 14.99], [4.892, 9.638, 18.167], [9.868, 6.322, 17.504], [4.808, 6.367, 17.502], [9.1, 6.641, 12.665], [2.518, 2.632, 14.477], [9.342, 0.248, 15.107], [4.803, 6.86, 15.279], [7.128, 5.828, 12.937], [-0.218, 2.827, 17.828], [2.47, 4.192, 12.111], [3.427, 4.408, 17.198], [8.928, 3.136, 12.486], [7.847, 5.087, 14.36], [1.038, 6.665, 15.714]]}, "notes_on_the_results": {"known_limit": "Where our DFT code holds a lanthanide's 4f shell in the core, it uses pslibrary's PAW files with an added f projector. That projector was set by agreement with VASP, so a repeat in VASP isn't wholly independent. "}, "run_times": ["melt and quench of 2 cells with the learned potential PET-MAD, 64 runs (164 atoms): 3,037 to 5,929 s each on 4 vCPUs (AMD EPYC, Intel Xeon).", "r²SCAN relaxation in our DFT code, 127 runs (164 atoms): 94 to 840 s each on 16 vCPUs (AMD EPYC, Intel Xeon).", "HSE06 single point in our DFT code, 4 runs (164 atoms): 530 to 1,198 s each on 16 vCPUs (AMD EPYC, Intel Xeon)."]}